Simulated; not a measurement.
{"formula": "ScPt2Sn", "space_group": "Pmmn", "property": "Bader charges", "method": {"name": "r²SCAN, with Bader's analysis of the density", "program": "our DFT code", "known_error": "In our tests on over 100 crystals, our DFT code's and VASP's mean charges of an element differed by 0.01 e in the median, and by about 0.3 e at most, in perchlorates, where our DFT code's match a calculation with all the electrons."}, "notes": ["A Bader charge is not an oxidation state: in a salt it's usually smaller, and in an alloy it also counts how the atoms share the space.", "Our own script averages the atoms' charges, and gives any maximum of the density on a bond between two like atoms of a non-metal or metalloid to those atoms.", "Electrons between the atoms, as in an electride, count as an atom's unless the density has a maximum there.", "The values leave out spin–orbit coupling."], "caution": "The crystal's structure or ground state is in some doubt; see the notes after the results.", "values": {"mean_charges_e": {"Sc": 1.65, "Pt": -1.11, "Sn": 0.57}, "mean_basin_volumes_Å3": {"Sc": 9.9, "Pt": 21.6, "Sn": 17.1}}, "structure": {"origin_choice": 2, "cell": {"a": 4.861, "b": 5.844, "c": 4.939}, "sites": [["Sc", "2a", 0.25, 0.25, 0.2075], ["Pt", "4e", 0.25, 0.0007, 0.6976], ["Sn", "2b", 0.25, 0.75, 0.2071]], "relaxed_in": "r²SCAN", "starting_structure": "a calculated one from the Alexandria database"}, "ground_state": {"method": "r²SCAN", "program": "our DFT code", "energy_above_hull_meV_per_atom": 74, "magnetic_order": "none"}, "notes_on_the_results": {"notes": ["The remaining notes are on the crystal's structure and ground state.", "Another structure of this formula, one built by analogy with a form of YPt₂Sn, in space group P6_3/mmc, lies 59 meV per atom below the crystal."]}, "run_times": {"this_property": ["Our DFT code, r²SCAN single point with Bader charges (8 atoms, 588 k-points): 42 s on 4 vCPUs (Intel Xeon)."]}}